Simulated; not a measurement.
{"fragment": "SiH2I2", "formula": "SiH2I2", "covered_by": "CO*, 12 in the cell, or 9.6 a nm²", "face": "tetragonal WSi₂(112)", "about": "Part of a network of reactions for the thermal atomic layer deposition of WSi2 on itself. The slab was cut from the crystal at rev-vdW-DF2's lattice (a = 3.226, c = 7.858 Å), and is 8.4 Å thick, with its lowest 57% of atoms held and Si outermost. In rev-vdW-DF2 it had the lowest surface energy of 19 endings of 9 low-index faces that aren't polar, each in its smallest cell, at chemical potentials midway between those of the film's equilibria with its two neighbouring solids. In rev-vdW-DF2's tests of this slab with Cl, CO and an adatom, a finer k-mesh than the energies' moved an energy of adsorption by up to 0.005 eV (0.3%), a wider cell (where the site was the same) by 0.04 eV (2.4%), and more held layers by 0.09 eV (5.5%), where the percentages are of those energies' mean size. Its outer atoms shift off their symmetric places, in patterns that lie within 0.02 eV a cell of one another. The film is taken to be this form of the crystal, though it may grow in another, or be amorphous.", "method": "Plane-wave PAW DFT in our DFT code. rev-vdW-DF2 made the structures and vibrations, from starts that learned potentials proposed, and r²SCAN+rVV10, optB88-vdW and RPBE are single points on those structures. optB88-vdW is close kin to rev-vdW-DF2, so their agreement shows little. RPBE has no dispersion, so it binds large fragments too weakly, to the slab and to each other. A star marks what is adsorbed. Energies are electronic, with no zero-point energy unless they say so. PET-MAD ran with D3 dispersion. The slab is W24Si60, with its lowest 48 atoms held, in a cell of 1.24 nm² by 30 Å, with a dipole correction. Its k-mesh is 2×2 shifted for structures and 3×3 for energies, which are extrapolated from a Gaussian smearing of 0.2 eV. Each energy had a search for lower electronic states. rev-vdW-DF2's also tested for a magnet, and the other methods have spin only where it found one. In a bond or a structure the slab's atoms are marked (s) and the layer's (l), and z is from the slab's highest atom under the layer alone. Atoms count as bonded within 1.22 times the sum of their covalent radii plus 0.1 Å, and hollows of different stacking aren't told apart. Wavenumbers are with the slab held still, so by the reduced mass the stretch of a bond to one of its atoms is too low, by up to about half where that atom is much the lighter. The layer is held still too, so the stretch of a heavy atom's bond to one of its light atoms can be several times too low. The layer's copies are spectators, and whatever the equation names is added to them. Every structure has that same count, which stay whole on the slab but are arranged anew, and its energy is taken against the layer alone, as its own search arranged it, which needn't be the lowest way. What is added can squeeze the spectators into the rest of a small cell, which can cost more than on a wide face at this coverage. Only a metal atom that is added, bare or in a complex, may bond to spectators, and not if one of its ligands is their like. Any other bond to one counts as another species, and so as another step. Whether such a layer would form, or last at a process's temperature, isn't tested here.", "the_layer_alone_in_rev-vdW-DF2": {"copies_by_their_bonds": {"C to 2 Si": 5, "C to 1 W": 3, "C to 1 Si and 1 W": 3, "C to 1 Si": 1}, "it_rebuilds_the_face": "It moves atoms of the slab by up to about 1.7 Å."}, "known_errors": ["Against 9 binding energies of H, O and small molecules on Ru, Rh and Ir, derived from measurements, the mean absolute error was 0.33 eV (29% of the mean size) in rev-vdW-DF2, 0.49 (43%) in r²SCAN+rVV10, 0.33 (29%) in optB88-vdW and 0.29 (25%) in RPBE. In rev-vdW-DF2, all of them were too strong. RPBE's error is mostly that of NH₃ and two alkanes, which it binds too weakly or not at all. In rev-vdW-DF2, 7 differences between them of over 0.2 eV (0.61 on average) were 25% off, and 100% had the right sign. So rev-vdW-DF2 missed our pass mark (0.2 eV and 25%, with differences under 50% off and 85% right in sign). Trends between faces are barely tested. No measured case had a halogen, a precursor or a large ligand, or was on Mo or a compound.", "That check is of clean faces. Among spectators only two values were checked, water's binding among O on Ru and CO's barrier to burning among O on Rh (with 0.44 of a layer, against the measured 0.5), and the mean absolute error was 0.18 eV (20% of the mean size) in rev-vdW-DF2, 0.33 (37%) in r²SCAN+rVV10, 0.18 (21%) in optB88-vdW and 0.27 (30%) in RPBE. These are too few for a pass.", "A lower arrangement may exist. A fragment that is no step's reactant has seldom had such a start.", "Of 161 random states and tops on covered faces, a search twice as long from another seed found one lower by over 0.1 eV for 29 (18%), by 1.12 eV at most, and only a higher one for 25. It found one for 1 of the 2 that had none.", "In 14 random cases with no spin in the narrower cells, VASP's r²SCAN+rVV10 gave the saddles' heights over their two ends within 0.008 eV of this program's on average (1.0% of their mean size), and 0.04 eV at worst."], "search": "The learned potential PET-MAD relaxed 112 starts, and then 96 changes to the lowest. The starts brought the free molecule down onto the layer or into a hole in it, or took its poses from the clean face, so a lower form may lie behind a barrier. Some were set aside, as two spectators came within bonding distance (24 starts); one of the slab's atoms left its site (20 starts); a spectator rose out of contact with the slab (2 starts); a spectator broke up (1 start). Another learned potential relaxed the lowest again. DFT relaxed 6 of the proposed structures.", "reaction": "SiH2I2(g) → SiH2I2*", "its_energy_eV": {"covered": {"rev-vdW-DF2": -0.65, "r²SCAN+rVV10": -0.68, "optB88-vdW": -0.8, "RPBE": 0.19, "range": "0.99 eV, 171% of their mean size (0.15 eV without RPBE)", "signs": "differ, but only by RPBE's"}, "clean": {"rev-vdW-DF2": -0.63, "r²SCAN+rVV10": -0.66, "optB88-vdW": -0.7, "RPBE": 0.18}}, "rise_from_the_clean_face_eV": {"rev-vdW-DF2": -0.02, "r²SCAN+rVV10": -0.02, "optB88-vdW": -0.1, "RPBE": 0.0, "range": "0.10 eV, of values near zero (0.08 eV without RPBE)", "signs": "too near zero to tell"}, "in_rev-vdW-DF2": {"bonded": "I to 1 Si", "bonded_on_the_clean_face": "no bond to the slab", "bonds_to_the_slab_Å": {"I5–Si(s)": [3.04]}, "own_bonds_Å": {"I1–Si2": 2.42, "Si2–H3": 1.48, "Si2–H4": 1.49, "Si2–I5": 2.51}, "bader_charge_e": 0.22, "bader_charges_e": {"I1": -0.46, "Si2": 2.27, "H3": -0.59, "H4": -0.62, "I5": -0.38}, "work_function_eV": {"the_layer_alone": 6.16, "with_it": 5.48}, "wavenumbers_cm-1": "19 23 26 37 55 79 85 295 375 466 636 746 885 2184 2231", "to_the_nearest_spectators_Å": ["I5–O(l) 3.31", "I5–C(l) 3.62", "Si2–O(l) 3.63"], "structure_Å": "I1 0.00 0.00 4.56; Si2 -2.09 -1.22 4.41; H3 -3.10 -0.48 3.62; H4 -2.56 -1.60 5.77; I5 -1.79 -3.43 3.27; Si(s) -2.20 -3.00 0.29; O(l) -0.97 -5.49 0.81; C(l) -0.62 -2.02 0.15; O(l) -2.42 1.42 1.94"}, "notes": ["SiH2I2* is bound differently on the clean face (no bond to the slab), so the two faces' values are of unlike states."], "doubts": ["Some of these results are doubtful; see the notes after them."], "notes_on_the_results": {"doubts": ["SiH2I2*, with the layer, moves an atom of the slab by about 1.66 Å, so it doesn't simply lie on the face as that was cut.", "In rev-vdW-DF2 1 of 6 starts of SiH2I2* didn't stay as they were. The lowest of those moved an atom of the surface by 2.4 Å, 0.05 eV above the given state.", "The layer itself may not last. In rev-vdW-DF2 a structure of it in which one of the slab's atoms left its site lay 1.03 eV lower, and was set aside."]}, "run_times": ["a search for a fragment's layers with the learned potential PET-MAD (140 atoms): 8,206 s on 16 vCPUs (AMD EPYC).", "anneals by molecular dynamics, and relaxations with a learned potential, and not DFT (108 atoms): 87 s on one shared H100.", "relaxations with a learned potential, and not DFT, 2 runs (108 to 113 atoms): 2 s each on one shared H100.", "rev-vdW-DF2 relaxation of a slab in our DFT code, 11 runs (108 to 113 atoms): 90 to 903 s each on 16 vCPUs (AMD EPYC, Intel Xeon).", "rev-vdW-DF2 single point on a slab in our DFT code, with a search for lower electronic states, 6 runs (108 to 113 atoms): 20 to 669 s each on 16 vCPUs (AMD EPYC, Intel Xeon).", "a search for a fragment's poses with the learned potential PET-MAD (89 atoms): 413 s on 16 vCPUs (AMD EPYC).", "a search for a fragment's poses among spectators with the learned potential PET-MAD (113 atoms): 1,022 s on 16 vCPUs (AMD EPYC).", "r²SCAN+rVV10 single point on a slab in our DFT code, with a search for lower electronic states, 3 runs (108 to 113 atoms): 207 to 472 s each on 16 vCPUs (Intel Xeon).", "optB88-vdW single point on a slab in our DFT code, with a search for lower electronic states, 3 runs (108 to 113 atoms): 55 to 106 s each on 16 vCPUs (AMD EPYC, Intel Xeon).", "RPBE single point on a slab in our DFT code, with a search for lower electronic states, 3 runs (108 to 113 atoms): 57 to 75 s each on 16 vCPUs (AMD EPYC, Intel Xeon).", "rev-vdW-DF2 force constants of an adsorbate by finite differences in our DFT code (113 atoms): 707 s on 16 vCPUs (Intel Xeon)."]}